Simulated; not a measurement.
{"formula": "ScMo2O7F", "space_group": "P2/c", "property": "electric field gradients and quadrupole couplings", "method": {"name": "r²SCAN", "program": "dft", "known_error": "In our tests on 74 crystals, 83 quadrupole couplings of various elements lay typically 10% from the measured ones, and within 25% four times in five, though small ones can be far off."}, "notes": ["The gradients are for atoms at rest. Vzz is the tensor's principal value of largest size. A coupling is the size of eQVzz/h, for the isotope's tabulated quadrupole moment Q (Stone, IAEA, INDC(NDS)-0833, 2021). A site's number counts its element's sites in the structure's order.", "The remaining notes are on the crystal's structure and ground state.", "The gap in r²SCAN is typically 20 to 30% too narrow, by our tests."], "caution": "Some of these results are doubtful; see the notes after them.", "structure": {"cell": {"a": 4.054, "b": 6.325, "c": 11.219, "beta": 90.32}, "sites": [["Sc", "2e", 0, 0.2154, 0.25], ["Mo", "4g", 0.0908, 0.3185, 0.5927], ["O", "2e", 0, 0.5608, 0.25], ["O", "4g", 0.0018, 0.3458, 0.069], ["O", "4g", 0.0153, 0.0574, 0.6325], ["O", "4g", 0.4875, 0.3334, 0.9046], ["F", "2f", 0.5, 0.2138, 0.25]], "relaxed_in": "r²SCAN", "starting_structure": "a guess, made by putting other elements into another crystal's structure, and relaxing or resizing it with learned potentials"}, "values": {"sites": {"Sc": {"Vzz_1e21_V_per_m2": -1.06, "asymmetry": 0.85, "Vzz_axis": "towards a neighbouring F", "isotope": "45Sc", "quadrupole_coupling_size_MHz": 5.65, "highest_NQR_line_MHz": 1.12}, "Mo": {"Vzz_1e21_V_per_m2": -10.3, "asymmetry": 0.75, "isotope": "95Mo", "quadrupole_coupling_size_MHz": 5.48, "highest_NQR_line_MHz": 1.51}, "O1": {"Vzz_1e21_V_per_m2": 6.64, "asymmetry": 0.46, "isotope": "17O", "quadrupole_coupling_size_MHz": 4.11, "highest_NQR_line_MHz": 1.19}, "O2": {"Vzz_1e21_V_per_m2": -4.3, "asymmetry": 0.66, "isotope": "17O", "quadrupole_coupling_size_MHz": 2.66, "highest_NQR_line_MHz": 0.744}, "O3": {"Vzz_1e21_V_per_m2": -3.22, "asymmetry": 0.55, "isotope": "17O", "quadrupole_coupling_size_MHz": 1.99, "highest_NQR_line_MHz": 0.567}, "O4": {"Vzz_1e21_V_per_m2": -2.35, "asymmetry": 0.1, "isotope": "17O", "quadrupole_coupling_size_MHz": 1.45, "highest_NQR_line_MHz": 0.435}, "F": {"Vzz_1e21_V_per_m2": 5.91, "asymmetry": 0.03}}}, "ground_state": {"method": "r²SCAN", "program": "dft", "energy_above_hull_meV_per_atom": 0, "magnetic_order": "none"}, "notes_on_the_results": {"notes": ["Where the asymmetry is near 1, Vzz's sign and axis say little."]}, "run_times": {"this_property": ["r²SCAN single point with electric field gradients (22 atoms, 140 k-points): 10 s on 16 vCPUs (AMD EPYC)."]}}